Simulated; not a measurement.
{"material": "amorphous Si₈₅Al₁₅ oxynitride with 62% N", "family": "silicate glasses and oxynitrides", "design": {"base": "Si", "second": "Al", "second_percent": 15, "third": null, "third_percent": 0, "fourth": null, "fourth_percent": 0, "nitrogen": 62}, "nominal_atomic_percent": {"Al": 6.07, "N": 36.89, "O": 22.61, "Si": 34.42}, "method": "One cell of this glass, which learned potentials quenched from the melt and DFT then relaxed. One cell's values scatter about the glass's. Springs kept the hot anions from pairing. So fast a quench leaves more disorder than a real glass has, and the composition may really crystallise or unmix. VASP then calculated the cells in r²SCAN+rVV10 at one k-point, without spin. A cell counts as relaxed if no force is over 0.15 eV/Å. A learned potential proposes how the ions follow a strain or a field, and directions in which it slides are pinned. That can leave one cell's modulus a fifth too high. The moduli are Voigt's averages, an upper bound. Neighbours are counted within 1.32 times the cation's usual distance to its three nearest anions, and their means are over the cations. The mean bond length averages each kind of bond's median. The formation energy is from the elements' crystals and molecules, whose runs had their own cutoff and k-meshes, with no correction. The electrons' responses are plain r²SCAN's. The spectrum is of independent electrons on a finer mesh, with the empty bands raised by HSE06's shift. Tauc's line is fitted where α is 30,000 to 200,000 per cm, and no gap is given where it ends well below the cells' lowest transitions. The index is at 633 nm, from ε∞ in a finite field, with that spectrum's dispersion.", "check_against_measurements": {"summary": "Against measurements on dense films and bulk glasses of oxides and oxynitrides, this method's mean error, and its root-mean-square error in a change, were: density 1% low and 5% (45 cases); Young's modulus 18% low and 21% (29 cases); index 1% high and 3% (34 cases); dielectric constant κ 3% low and 37% (76 cases); Tauc gap 13% low and 23% (31 cases, and 1 with no value). Over amorphous materials of all sorts, they were 1% high and 2% for 50 bond lengths, and 1% high and 13% for 53 coordination numbers. No formation energy or thermal conductivity was compared.", "properties": {"density": {"bar": "met", "least_change_taken_as_resolved": "12%"}, "Young's modulus": {"bar": "missed, with an error in a change of 21% (23% among films), against a bar of 11% and 64% for predicting no change", "least_change_taken_as_resolved": "26%"}, "refractive index": {"bar": "missed, with an error in a change of 4.1% among films, against a bar of 3.5% and 19% for predicting no change", "least_change_taken_as_resolved": "7%"}, "dielectric constant κ": {"bar": "missed, with an error in a change of 37% (45% among films), against a bar of 15% and 90% for predicting no change", "least_change_taken_as_resolved": "45%"}, "Tauc gap": {"bar": "missed, with an error in a change of 23%, against a bar of 9% and 39% for predicting no change", "least_change_taken_as_resolved": "26%"}, "mean bond length": {"bar": "missed, with an error in a change of 2.7% among films, against a bar of 2% and 22% for predicting no change", "least_change_taken_as_resolved": "4%"}, "mean coordination number": {"bar": "missed, with an error in a change of 13% (15% among films), against a bar of 10% and 69% for predicting no change", "least_change_taken_as_resolved": "17%"}}}, "atoms_in_the_cell": {"Al": 6, "N": 38, "O": 22, "Si": 35}, "density_g_per_cm3": 2.891, "youngs_modulus_gpa": 180.096, "mean_coordination": 4.073, "mean_bond_length_angstrom": 1.735, "formation_energy_ev_per_atom": -1.715, "static_dielectric_constant": 7.533, "refractive_index": 1.861, "tauc_gap_ev": 5.041, "bulk_modulus_gpa": 110.514, "shear_modulus_gpa": 73.305, "electronic_dielectric_constant": 3.384, "hse06_gap_between_levels_at_gamma_ev": 4.274, "failures": [], "structure_from_the_learned_potential": {"cubic_cell_side_angstrom": 10.532, "positions_angstrom": {"Al": [[7.331, 5.438, 3.504], [10.254, 0.746, 7.474], [7.202, 1.54, 7.157], [1.218, 0.971, 5.148], [3.799, 7.49, 5.348], [6.095, 6.716, 6.946]], "N": [[1.175, 7.988, 7.889], [9.941, 5.883, 7.432], [9.926, 2.476, 3.559], [2.959, 7.23, 9.967], [3.576, 9.617, 8.543], [7.798, 0.993, 2.588], [1.728, 10.53, 6.636], [4.967, 8.519, 6.509], [5.292, 7.172, 8.631], [0.412, 1.586, 8.956], [1.264, 3.779, 7.583], [3.92, 3.6, 6.219], [2.173, 2.291, 4.416], [0.352, 7.483, 5.434], [6.379, 4.442, 2.22], [3.866, 4.694, 8.429], [7.684, 7.225, 5.939], [7.848, 1.51, 5.404], [9.011, 3.505, 8.651], [4.007, 4.818, 3.561], [4.019, 2.792, 1.505], [1.03, 5.034, 3.87], [8.72, 9.379, 4.023], [4.336, 0.793, 6.092], [8.48, 0.924, 8.43], [10.484, 0.001, 1.981], [7.194, 5.348, 7.556], [9.188, 4.078, 5.961], [0.975, 9.378, 9.898], [3.254, 1.944, 8.267], [6.467, 9.751, 4.749], [5.142, 2.698, 4.15], [4.447, 7.853, 1.963], [6.189, 2.79, 8.023], [3.688, 9.124, 4.458], [2.482, 0.97, 0.739], [2.281, 8.943, 1.709], [9.899, 9.559, 7.11]], "O": [[6.62, 4.717, 4.906], [4.74, 5.452, 0.251], [2.352, 6.057, 1.75], [6.65, 9.233, 1.903], [4.793, 6.055, 5.804], [1.276, 3.197, 1.981], [0.035, 7.756, 2.885], [8.855, 8.66, 9.25], [7.906, 10.465, 0.139], [2.643, 6.974, 4.181], [6.863, 6.734, 0.96], [5.594, 0.81, 0.627], [9.017, 5.883, 3.795], [6.395, 9.755, 8.479], [10.358, 1.739, 6.0], [1.99, 3.468, 10.144], [6.747, 7.255, 3.475], [7.029, 4.371, 10.131], [2.255, 6.042, 6.627], [4.252, 0.153, 2.615], [9.339, 2.151, 0.627], [0.658, 9.91, 4.51]], "Si": [[10.103, 4.176, 7.457], [4.53, 3.146, 7.909], [7.874, 9.975, 9.149], [4.141, 1.091, 1.313], [5.055, 8.77, 8.18], [2.972, 7.425, 1.143], [9.159, 2.587, 5.148], [6.115, 7.743, 1.984], [9.412, 2.077, 9.514], [10.355, 8.874, 8.639], [10.513, 6.494, 3.977], [7.331, 4.065, 8.579], [3.821, 2.209, 5.055], [2.58, 5.658, 3.319], [2.721, 4.593, 7.144], [7.672, 0.286, 4.197], [4.215, 6.123, 9.393], [2.391, 2.702, 0.963], [0.751, 6.697, 6.866], [2.303, 8.561, 9.1], [1.353, 10.161, 0.908], [0.666, 9.114, 6.089], [4.9, 9.826, 5.381], [7.499, 8.312, 4.66], [10.22, 9.313, 3.231], [0.975, 3.319, 3.558], [1.732, 2.615, 8.791], [6.274, 5.206, 0.73], [3.199, 0.409, 7.426], [4.99, 4.528, 5.006], [6.912, 0.175, 1.354], [4.926, 3.608, 2.718], [3.631, 9.178, 2.795], [9.424, 1.464, 2.13], [8.423, 5.732, 6.465]]}}, "structure_relaxed_by_dft": {"cubic_cell_side_angstrom": 10.524, "positions_angstrom": {"Al": [[7.331, 5.431, 3.513], [10.292, 0.731, 7.468], [7.24, 1.566, 7.147], [1.202, 0.979, 5.143], [3.793, 7.483, 5.353], [6.086, 6.716, 6.946]], "N": [[1.174, 7.981, 7.888], [9.938, 5.878, 7.432], [9.92, 2.475, 3.553], [2.946, 7.216, 9.963], [3.567, 9.604, 8.533], [7.789, 1.001, 2.579], [1.695, 0.017, 6.65], [4.964, 8.51, 6.508], [5.279, 7.16, 8.632], [0.425, 1.582, 8.955], [1.269, 3.773, 7.572], [3.92, 3.593, 6.213], [2.166, 2.291, 4.419], [0.345, 7.477, 5.432], [6.378, 4.447, 2.225], [3.871, 4.696, 8.416], [7.669, 7.211, 5.924], [7.836, 1.521, 5.389], [9.003, 3.501, 8.638], [3.999, 4.8, 3.562], [4.026, 2.786, 1.493], [1.025, 5.032, 3.874], [8.707, 9.375, 4.007], [4.309, 0.789, 6.085], [8.485, 0.916, 8.425], [10.474, 0.008, 1.979], [7.191, 5.36, 7.564], [9.181, 4.087, 5.951], [0.964, 9.37, 9.889], [3.259, 1.941, 8.264], [6.463, 9.747, 4.757], [5.136, 2.681, 4.136], [4.439, 7.84, 1.965], [6.195, 2.791, 8.014], [3.684, 9.114, 4.455], [2.472, 0.974, 0.734], [2.276, 8.933, 1.703], [9.872, 9.542, 7.105]], "O": [[6.617, 4.697, 4.909], [4.73, 5.441, 0.263], [2.348, 6.037, 1.751], [6.633, 9.231, 1.898], [4.792, 6.049, 5.8], [1.287, 3.198, 1.986], [0.048, 7.755, 2.881], [8.846, 8.639, 9.247], [7.916, 10.452, 0.139], [2.648, 6.967, 4.178], [6.851, 6.738, 0.944], [5.588, 0.799, 0.609], [9.011, 5.876, 3.774], [6.393, 9.726, 8.488], [10.341, 1.748, 6.005], [1.997, 3.482, 10.134], [6.747, 7.251, 3.466], [7.015, 4.36, 10.127], [2.261, 6.045, 6.625], [4.241, 0.15, 2.603], [9.343, 2.155, 0.621], [0.652, 9.911, 4.502]], "Si": [[10.101, 4.172, 7.45], [4.535, 3.138, 7.902], [7.874, 9.964, 9.14], [4.134, 1.086, 1.296], [5.048, 8.76, 8.182], [2.962, 7.409, 1.145], [9.146, 2.594, 5.137], [6.108, 7.74, 1.98], [9.412, 2.073, 9.498], [10.341, 8.856, 8.63], [10.506, 6.491, 3.97], [7.327, 4.068, 8.575], [3.818, 2.201, 5.045], [2.578, 5.647, 3.322], [2.723, 4.591, 7.137], [7.66, 0.292, 4.192], [4.205, 6.112, 9.397], [2.396, 2.709, 0.959], [0.751, 6.693, 6.865], [2.299, 8.553, 9.103], [1.343, 10.152, 0.905], [0.651, 9.104, 6.077], [4.891, 9.818, 5.38], [7.494, 8.309, 4.657], [10.211, 9.31, 3.218], [0.976, 3.32, 3.562], [1.739, 2.615, 8.788], [6.271, 5.204, 0.734], [3.186, 0.41, 7.424], [4.985, 4.523, 5.008], [6.912, 0.178, 1.346], [4.931, 3.601, 2.71], [3.621, 9.166, 2.794], [9.418, 1.47, 2.126], [8.417, 5.735, 6.468]]}}, "run_times": ["melt and quench on the learned potential PET-MAD-S 1.6 (with VASP's single points, to correct its pressure), 6 runs (99 to 101 atoms): 5,677 to 8,436 s each on 4 vCPUs (AMD EPYC).", "r²SCAN+rVV10 relaxation in VASP, 6 runs (99 to 101 atoms): 157 to 412 s each on 16 vCPUs (AMD EPYC, Intel Xeon).", "r²SCAN response to a field in VASP, 4 runs (99 to 101 atoms): 530 to 1,047 s each on 16 vCPUs (AMD EPYC, Intel Xeon).", "r²SCAN+rVV10 force constants in VASP, 4 runs (99 to 101 atoms): 413 to 717 s each on 16 vCPUs (AMD EPYC, Intel Xeon).", "r²SCAN+rVV10 elastic constants in VASP, 6 runs (99 to 101 atoms): 485 to 1,148 s each on 16 vCPUs (AMD EPYC, Intel Xeon).", "HSE06 levels in VASP, 4 runs (99 to 101 atoms): 94 to 132 s each on 16 vCPUs (AMD EPYC).", "r²SCAN optical spectrum in VASP, 4 runs (99 to 101 atoms): 345 to 1,259 s each on 16 vCPUs (AMD EPYC, Intel Xeon)."]}